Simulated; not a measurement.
{"material": "Im-3m Nb(110) on Fm-3m Co₂MnSi(110)", "family": "joints between two conductors", "design": {"substrate": "Co2MnSi", "film": "Nb", "fit": 1}, "method": "One abrupt interface between two stoichiometric slabs in vacuum, at 0 K, with the film strained to the substrate. Indices are on the axes of each space group's standard setting. Each crystal was relaxed beforehand in r²SCAN+rVV10 in VASP. The learned potential PET-MAD ranked its faces and endings, and with D3 chose the arrangement, and but for magnetic metals and some other magnets set the film's thinning and inner displacements and each slab's far face, which DFT holds as they are. r²SCAN+rVV10 in our DFT code (PAW, 480 eV, dipole correction) relaxed up to 6 Å on each side of the interface, and the same atoms of each slab alone, for up to three pairs of endings. The values are those of the pair with the highest work of separation less the cost of its two cuts, which is the potential's less what the bare slabs gain in DFT.", "check_against_measurements": {"summary": "The works were compared with published values for 30 pairs. The 6 pairs of solid elements, whose values rest on estimated surface energies, were 0.27 J/m² off (root mean square), but the 24 of a metal on a carbide, nitride or boride, mostly measured as liquid drops and then raised by 28% (the median by which the solid metals' calculated surface energies exceed their liquids' measured surface tensions), were 1.3 J/m² too high on average, and their differences hardly beat predicting none (1.15 against 1.26 J/m²). The work functions of 41 faces, nearly all of elements, were 0.31 eV off, and 0.11 eV too low on average. Works between other compounds, and the distance, are unchecked. About a fifth of the library was added after this comparison: most of its magnets, ordered alloys and semimetals, every crystal of over 24 atoms, and those with Pr, Nd or a noble gas.", "properties": {"work of separation": {"bar": "missed, with an error in a change of 1.18 J/m², against a bar of 0.45 and 1.44 for predicting no change", "least_change_taken_as_resolved": "1.45 J/m²"}, "contact potential": {"bar": "missed, with an error in a change of 0.41 eV, against a bar of 0.30 and 0.82 for predicting no change", "least_change_taken_as_resolved": "0.45 eV"}}}, "warnings": ["Nothing tests how far the two crystals would react in time, or whether this interface could be grown. Other faces, endings or oxygen contents can give very different values."], "substrate": {"formula": "Co2MnSi", "space_group": "Fm-3m", "lattice_lengths_A": [5.573, 5.573, 5.573], "face": "(110)", "cells_in_the_ending": 1, "outer_planes_before_relaxing": "Co₂MnSi, Co₂MnSi at 2.0 Å", "on_the_relaxed_bare_face": "each element's outermost atom lies at a depth of 0.0 Å for Mn, 0.1 Å for Co and 0.2 Å for Si", "bare_work_function_eV": 4.79}, "film": {"formula": "Nb", "space_group": "Im-3m", "lattice_lengths_A": [3.294, 3.294, 3.294], "face": "(110)", "cells_in_the_ending": 1, "outer_planes_before_relaxing": "Nb, Nb at 2.3 Å", "note": "The lattice lengths are the unstrained crystal's, and the bare levels the strained film's.", "bare_work_function_eV": 4.78}, "fit": "6 cells of Nb(110) on 2 of Co₂MnSi(110), with [1-1-1] along [001], in 43.9 Å² and 78 atoms; the film is strained by −2.3% and −2.3% in the plane and +4.0% along its normal", "values": {"work_of_separation_J_per_m2": 4.6, "shortest_distance_across_A": 2.54, "contact_potential_eV": -0.0}, "standard_errors": {}, "definitions": {"work_of_separation_J_per_m2": "The energy to part the interface into two relaxed slabs, with the film still strained.", "shortest_distance_across_A": "The shortest distance between an atom of the substrate and one of the film.", "contact_potential_eV": "The film's work function less the substrate's, on the bare faces that join."}, "search": ["the learned potential PET-MAD, with D3's dispersion, relaxed 32 placings, and has a work of separation of 4.91 J/m² for this one", "Co₂MnSi ends, before relaxing and in one cell of its face, in Co₂MnSi, Co₂MnSi at 2.0 Å", "the potential has no spin, and was given Ni in place of Co", "in the search, ferromagnetic Co₂MnSi kept its bulk's structure throughout"], "other_endings": [], "bonding": "shortest distance across 2.54 Å (Nb–Co, the film's atom first); contacts within 1.17 times their covalent radii and 0.7 Å of both atoms' shortest: Nb–Co 27.3 per nm² at 2.54–3.03 Å, Nb–Mn 9.1 per nm² at 2.69 Å, Nb–Si 9.1 per nm² at 2.73–2.77 Å", "structure": {"cell_A": [[0.0, 5.573, 0.0], [-7.881, 0.0, 0.0], [0.0, 0.0, 35.84]], "symbols": "Co Co Mn Si Co Co Mn Si Co Co Mn Si Co Co Mn Si Co Co Mn Si Co Co Mn Si Co Co Mn Si Co Co Mn Si Co Co Mn Si Co Co Mn Si Co Co Mn Si Co Co Mn Si Nb Nb Nb Nb Nb Nb Nb Nb Nb Nb Nb Nb Nb Nb Nb Nb Nb Nb Nb Nb Nb Nb Nb Nb Nb Nb Nb Nb Nb Nb", "substrate_atoms": 48, "positions_from_the_learned_potential_A": [[-3.94, 4.18, 7.09], [-3.94, 1.39, 7.09], [-1.97, 2.79, 7.09], [-1.97, 0.0, 7.09], [-1.97, 1.39, 9.06], [-1.97, 4.18, 9.06], [-3.94, 0.0, 9.06], [-3.94, 2.79, 9.06], [-3.94, 4.18, 11.03], [-3.94, 1.39, 11.03], [-1.97, 2.79, 11.03], [-1.97, 0.0, 11.03], [-1.97, 1.39, 13.0], [-1.97, 4.18, 13.0], [-3.94, 0.0, 13.0], [-3.94, 2.79, 13.0], [-3.94, 4.18, 14.97], [-3.94, 1.39, 14.97], [-1.97, 2.79, 14.97], [-1.97, 0.0, 14.97], [-1.97, 1.39, 16.95], [-1.97, 4.18, 16.95], [-3.94, 0.0, 16.95], [-3.94, 2.79, 16.95], [0.0, 4.18, 7.09], [0.0, 1.39, 7.09], [-5.91, 2.79, 7.09], [-5.91, 0.0, 7.09], [-5.91, 1.39, 9.06], [-5.91, 4.18, 9.06], [0.0, 0.0, 9.06], [0.0, 2.79, 9.06], [0.0, 4.18, 11.03], [0.0, 1.39, 11.03], [-5.91, 2.79, 11.03], [-5.91, 0.0, 11.03], [-5.91, 1.39, 13.0], [-5.91, 4.18, 13.0], [0.0, 0.0, 13.0], [0.0, 2.79, 13.0], [0.0, 4.18, 14.97], [0.0, 1.39, 14.97], [-5.91, 2.79, 14.97], [-5.91, 0.0, 14.97], [-5.91, 1.39, 16.95], [-5.91, 4.18, 16.95], [0.0, 0.0, 16.95], [0.0, 2.79, 16.95], [-1.31, 0.46, 28.75], [-2.62, 5.11, 26.45], [-1.3, 0.46, 24.03], [-2.61, 5.09, 21.61], [-1.32, 0.31, 19.19], [-3.93, 1.39, 28.75], [-5.25, 0.47, 26.45], [-3.93, 1.39, 24.03], [-5.25, 0.48, 21.61], [-3.92, 1.37, 19.13], [-6.56, 2.32, 28.75], [-7.87, 1.39, 26.45], [-6.56, 2.32, 24.03], [-7.88, 1.39, 21.61], [-6.54, 2.46, 19.2], [-1.31, 3.25, 28.75], [-2.62, 2.32, 26.45], [-1.3, 3.25, 24.03], [-2.63, 2.3, 21.61], [-1.33, 3.12, 19.21], [-3.93, 4.18, 28.75], [-5.25, 3.25, 26.45], [-3.93, 4.18, 24.03], [-5.24, 3.27, 21.61], [-3.95, 4.2, 19.13], [-6.56, 5.11, 28.75], [-7.87, 4.18, 26.45], [-6.56, 5.11, 24.03], [-7.87, 4.18, 21.61], [-6.55, 5.26, 19.18]], "relaxed_positions_A": [[-3.94, 4.18, 7.09], [-3.94, 1.39, 7.09], [-1.97, 2.79, 7.09], [-1.97, 0.0, 7.09], [-1.97, 1.39, 9.06], [-1.97, 4.18, 9.06], [-3.94, 0.0, 9.06], [-3.94, 2.79, 9.06], [-3.94, 4.18, 11.03], [-3.94, 1.39, 11.03], [-1.97, 2.79, 11.03], [-1.97, 0.0, 11.03], [-1.97, 1.39, 13.01], [-1.97, 4.19, 13.0], [-3.94, 0.0, 13.0], [-3.94, 2.79, 13.0], [-3.94, 4.19, 14.96], [-3.94, 1.38, 14.96], [-1.97, 2.8, 14.97], [-1.98, 0.02, 14.99], [-1.98, 1.47, 16.98], [-1.99, 4.21, 16.97], [-3.94, 0.0, 16.99], [-3.94, 2.79, 16.88], [0.0, 4.18, 7.09], [0.0, 1.39, 7.09], [-5.91, 2.79, 7.09], [-5.91, 0.0, 7.09], [-5.91, 1.39, 9.06], [-5.91, 4.18, 9.06], [0.0, 0.0, 9.06], [0.0, 2.79, 9.06], [0.0, 4.18, 11.03], [0.0, 1.39, 11.03], [-5.91, 2.79, 11.03], [-5.91, 0.0, 11.03], [-5.91, 1.39, 13.0], [-5.91, 4.18, 13.01], [0.0, -0.0, 12.99], [0.0, 2.79, 13.0], [0.0, 4.19, 14.97], [-0.0, 1.38, 14.97], [-5.91, 2.77, 14.97], [-5.9, -0.02, 14.99], [-5.89, 1.36, 16.97], [-5.9, 4.1, 16.98], [0.0, -0.0, 16.96], [0.0, 2.79, 16.84], [-1.31, 0.46, 28.76], [-2.63, 5.11, 26.46], [-1.31, 0.47, 24.04], [-2.62, 5.08, 21.67], [-1.38, 0.37, 19.24], [-3.94, 1.39, 28.76], [-5.25, 0.47, 26.46], [-3.94, 1.4, 24.04], [-5.26, 0.49, 21.67], [-3.94, 1.4, 19.28], [-6.57, 2.32, 28.76], [-7.88, 1.4, 26.46], [-6.56, 2.33, 24.04], [-7.88, 1.4, 21.62], [-6.54, 2.4, 19.19], [-1.31, 3.25, 28.76], [-2.63, 2.33, 26.46], [-1.31, 3.25, 24.04], [-2.62, 2.3, 21.65], [-1.33, 3.18, 19.19], [-3.94, 4.18, 28.76], [-5.25, 3.26, 26.46], [-3.94, 4.18, 24.04], [-5.26, 3.28, 21.65], [-3.94, 4.17, 19.28], [-6.57, 5.11, 28.76], [-7.88, 4.18, 26.46], [-6.56, 5.11, 24.04], [-7.87, 4.18, 21.62], [-6.5, 5.2, 19.24]], "largest_force_eV_per_A": 0.059}, "run_times": ["structure search with the learned potential PET-MAD and D3 (78 atoms): 65 s on 16 vCPUs (Intel Xeon).", "r²SCAN+rVV10 relaxation of a slab in our DFT code, 3 runs (30 to 78 atoms): 32 to 968 s each on 16 vCPUs (AMD EPYC).", "r²SCAN+rVV10 single point of a slab in our DFT code, 3 runs (30 to 78 atoms): 18 to 297 s each on 16 vCPUs (AMD EPYC)."]}